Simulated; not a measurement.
{"formula": "InGaHfF6", "space_group": "C2", "property": "band gap under pressure", "method": {"name": "r²SCAN, from cells of slightly less and more volume with the shape and atoms relaxed, at 0 K", "program": "dft", "known_error": "In our tests of r²SCAN on nine mostly stiff crystals without moments, the gap's dE/d ln V was on average 1.0 eV from the measured one and its dE/dP 7 meV per GPa, though a soft crystal's error per GPa can be many times that."}, "notes": ["The slopes leave out spin–orbit coupling, which can change them.", "The remaining notes are on the crystal's structure and ground state.", "The gap of a halide in r²SCAN is typically 25 to 35% too narrow, by our tests."], "caution": "Some of these results are doubtful; see the notes after them.", "structure": {"cell": {"a": 6.009, "b": 11.808, "c": 5.027, "beta": 87.19}, "sites": [["In", "2a", 0, 0, 0], ["Ga", "2b", 0, 0.348, 0.5], ["Hf", "2b", 0, 0.6941, 0.5], ["F", "4c", 0.1229, 0.5785, 0.2514], ["F", "4c", 0.1261, 0.8201, 0.2625], ["F", "4c", 0.2034, 0.2063, 0.3262]], "relaxed_in": "r²SCAN", "starting_structure": "a calculated one from the Alexandria database"}, "values": {"gap_slope_with_pressure_meV_per_GPa": null, "gap_slope_with_log_volume_eV": null, "least_direct_gap_slope_with_log_volume_eV": null, "hydrostatic_bulk_modulus_GPa": 8.3}, "ground_state": {"method": "r²SCAN", "program": "dft", "energy_above_hull_meV_per_atom": 167, "band_gap_eV": 3.84, "band_gap_with_spin_orbit_eV": 3.79, "magnetic_order": "none"}, "notes_on_the_results": {"notes": ["With 2% less and more volume (steps of 0.02 in ln V), and the shape and atoms relaxed, the pressure changes by +0.18 and −0.15 GPa, which is a bulk modulus of 8.3 GPa. Each 1% of volume changes a by 0.54%, b by −0.05% and c by 0.55%, and the angles too.", "The r²SCAN gap changes by −41 meV when squeezed and by +8 meV when stretched. Those make no single slope. The squeezed side alone gives a dE/d ln V of 2.06 eV and the stretched side 0.40, and neither counts as a result.", "The least direct gap changes by −22 meV when squeezed and by −16 meV when stretched. Those make no single slope. The squeezed side alone gives a dE/d ln V of 1.10 eV and the stretched side −0.78, and neither counts as a result.", "A small strain leads to a lower energy, so the structure may be unstable, and these results are for it with its symmetry kept.", "The remaining notes are on the crystal's structure and ground state.", "The crystal's relaxation moved far from the starting structure."]}, "run_times": {"this_property": ["r²SCAN relaxation in a fixed cell, 9 runs (9 atoms, 252 k-points): from 10 s (1 step) to 33 s (6 steps) on 16 vCPUs (AMD EPYC), summing to 3.2 min.", "r²SCAN single point with band energies, 3 runs (9 atoms, 48 k-points): from 18 s (bands at 68 k-points) to 18 s (bands at 69 k-points) on 4 vCPUs (AMD EPYC), summing to 54 s.", "Together these used 54 vCPU-minutes."]}}